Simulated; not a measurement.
{"formula": "Ta2PdS6", "space_group": "C2/m", "property": "point defect", "of": {"defect": "Mn on Ta's site"}, "method": {"name": "HSE06 supercell at one k-point, with the atoms held where r²SCAN+rVV10 left them after a search in PBEsol, and corrected for its size", "program": "VASP 6.6.1, with our DFT code for the band gap and the permittivities, and pydefect 0.10.1 for the correction", "known_error": "Twelve levels of V to Ni in five semiconductors, none an oxide or halide, lay 0.2 eV too near the valence band on average and up to 0.75; those tests had no host whose gap r²SCAN closes."}, "notes": ["Charges from +2 to −2 were calculated, in a supercell of 54 atoms whose images lie 9.8 Å apart. There, at one mean-value k-point, away from Γ, VASP relaxed 27 defect structures with PBEsol, and then, with r²SCAN+rVV10, the best at each charge that the defect held. A relaxation stops, often at its first step in the second functional, once it is predicted to gain under 4 meV more in the first or 8 meV in the second, and that gain is counted. One that runs out of steps may have up to 50 meV left. The size correction (after Kumagai and Oba) uses a static permittivity of 6 to 62 by axis, from our DFT code's perturbation theory with r²SCAN. That functional gives this crystal next to no gap, so the permittivity is a rough one, from a coarse k-mesh that avoids the points of high symmetry, and with the response to a field in HSE06.", "Where Mn has a partly filled d or f shell, its levels are less sure, since its structures and spins come from semilocal functionals, and a hybrid too can misplace such a shell.", "Only the nearest neighbours are listed, so longer bonds may be left out.", "The values leave out spin–orbit coupling."], "caution": "Some of these results are doubtful; see the notes after them.", "structure": {"cell": {"a": 11.893, "b": 3.278, "c": 9.992, "beta": 115.71}, "sites": [["Pd", "2a", 0, 0, 0], ["Ta", "4i", 0.3151, 0, 0.7059], ["S", "4i", 0.0128, 0, 0.241], ["S", "4i", 0.2172, 0, 0.1277], ["S", "4i", 0.3397, 0, 0.4592]], "relaxed_in": "r²SCAN+rVV10", "starting_structure": "a measured one from the Crystallography Open Database"}, "values": {"host_band_gap_eV": 0.3, "stable_charges": [0], "transition_levels": []}, "ground_state": {"method": "r²SCAN+rVV10", "program": "our DFT code", "energy_above_hull_meV_per_atom": 0, "magnetic_order": "none"}, "notes_on_the_results": {"notes": ["VASP then ran HSE06 on three of the defect's structures and on the perfect cell, with the atoms held. Those are the states that were stable in r²SCAN or might become so, with any other spin that lay lowest in PBEsol but that neither of the two could hold, and the hybrid hasn't tested any other charge. The valence-band top is the perfect cell's highest level, moved by r²SCAN's step from its k-point to the true top, and the gap of 0.3 eV is HSE06's by our DFT code.", "The defect is neutral at every Fermi level, with no level found in the gap. No positive state was found to be stable in the gap. No negative state was found to be stable in the gap.", "Counting from the valence-band top, the study from r²SCAN+rVV10's energies, in the same gap, has no level in the gap.", "At a charge of 0, with two unpaired electrons and 74% of the atoms' spin on one Mn, it has 7 S at 2.38 to 2.44 Å, where Ta had 7 S at 2.48 to 2.60 Å.", "In HSE06 some of the charge is in a band at a charge of +2 and −2, so those are left out.", "In r²SCAN+rVV10 the crystal's bands meet or nearly do, so its step to the valence-band top is rough.", "The remaining notes are on the crystal's structure and ground state.", "The ground state's bands, in r²SCAN+rVV10, touch or overlap only slightly, and that functional can close a real gap."]}, "run_times": {"this_property": ["Our DFT code, r²SCAN single point (9 atoms, 54 k-points): 6 s on 4 vCPUs (AMD EPYC).", "Our DFT code, r²SCAN single point (9 atoms, 525 k-points): 9 s on 16 vCPUs (AMD EPYC).", "Our DFT code, r²SCAN single point with band energies, 3 runs (9 atoms, 288 k-points): from 7 s (bands at 63 k-points) to 29 s (bands at 1,215 k-points) on 16 vCPUs, summing to 50 s.", "Our DFT code, r²SCAN single point with band energies (9 atoms, 288 k-points, bands at 25 k-points): 15 s on 4 vCPUs (AMD EPYC).", "Our DFT code, HSE06 single point with band energies, 3 runs (9 atoms, 108 k-points): from 2.1 min (bands at 6 k-points) to 2.4 min (bands at 11 k-points) on 16 vCPUs (AMD EPYC), summing to 6.8 min.", "Our DFT code, HSE06 single point (9 atoms, 108 k-points): 93 s on 16 vCPUs (AMD EPYC).", "Our DFT code, r²SCAN single point with band energies (9 atoms, 108 k-points, bands at 4 k-points): 9 s on 4 vCPUs (AMD EPYC).", "Our DFT code, r²SCAN DFPT permittivity and Born charges with their ground state, stopped by an error (9 atoms, 54 k-points): 70 s on 16 vCPUs (AMD EPYC).", "Our DFT code, HSE06 DFPT permittivity and Born charges with their ground state (9 atoms, 54 k-points): 29 min on 16 vCPUs (AMD EPYC).", "Our DFT code, r²SCAN DFPT Γ-point phonons with their ground state (9 atoms, 54 k-points): 3.5 min on 16 vCPUs (AMD EPYC).", "pydefect, finite-size charge corrections, 28 runs: 2 to 4 s each on 4 vCPUs (AMD EPYC), summing to 74 s.", "Its runs, timed or not, include those on the perfect crystal, and the semilocal search for the defect's structures."]}}